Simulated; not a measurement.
{"formula": "Rb3AgCo2Cl8", "space_group": "P-3m1", "property": "band gap", "method": {"name": "HSE06, without phonons or spin–orbit coupling", "program": "dft", "known_error": "In our tests on 44 magnetic insulators of 3d metals, HSE06 missed the measured gap, mostly an edge of absorption, by 0.7 eV on average, and was usually too wide."}, "notes": ["Whether the gap is direct is judged in the zone of the magnetic cell, which is twice as large as the crystal's primitive cell and folds its bands.", "Excitations within a partly filled d shell can absorb light far below this gap.", "The remaining notes are on the crystal's structure and ground state.", "r²SCAN+U+rVV10 can choose the wrong magnetic order, or give one to a crystal that really has none."], "values": {"band_gap_eV": 4.01, "gap_type": "indirect, but nearly direct", "least_direct_gap_eV": 4.03, "sizes_of_the_largest_moments_within_atomic_spheres_μB": {"Co": 2.57}}, "structure": {"cell": {"a": 7.097, "c": 9.117}, "sites": [["Rb", "1a", 0, 0, 0], ["Rb", "2d", "1/3", "2/3", 0.3817], ["Ag", "1b", 0, 0, 0.5], ["Co", "2d", "1/3", "2/3", 0.7977], ["Cl", "2d", "1/3", "2/3", 0.0411], ["Cl", "6i", 0.1657, 0.8343, 0.6914]], "relaxed_in": "r²SCAN+U+rVV10 (U = 2.3 eV on Co)", "starting_structure": "a calculated one from the Alexandria database"}, "ground_state": {"method": "r²SCAN+U+rVV10", "program": "dft", "energy_above_hull_meV_per_atom": 34, "band_gap_eV": 2.86, "magnetic_order": "antiferromagnetic"}, "run_times": {"this_property": ["HSE06 single point with band energies (28 atoms, 12 k-points, bands at 7 k-points, spin-polarised): 2.4 min on 32 vCPUs (Intel Xeon)."]}}